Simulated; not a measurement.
{"formula": "RhPTe", "space_group": "Pca2_1", "property": "orbital make-up of the electronic states", "method": {"name": "r²SCAN, with Löwdin's projections of the states", "program": "our DFT code", "known_error": "In our tests on 61 crystals, our DFT code and VASP agreed within 0.05 eV on a centre and 1 point on a share nine times in ten, but another choice of orbitals often changes a share by 10 to 60% of itself, and typically moves a centre by 0.1 eV, or by 0.3 for an early metal's d and 0.7 for a metal's p."}, "notes": ["Our DFT code projects the states on free atoms' orbitals, made orthogonal by Löwdin's method, and our own script averages over energy, so counts and shares are approximate.", "A shell's centre is the mean energy of the middle 80% of its filled states, over all its element's atoms, and its marks are the means around their 10% and 90% points. Its count includes its share of the bonds, so a formally empty shell has one too.", "Energies are from the valence-band top, and states are counted down to −12 eV, or −17 for P 3p, Te 5s and Te 5p. A shell may have gaps between its marks, so its centre is a mean and needn't be a level. Weight in a distant band can pull a mark far out, and the centre too.", "The shares of the highest filled and the lowest empty state are means over any states that are degenerate with them. Those within 0.3 eV can differ, since a flatter band nearby can outweigh that state.", "The rest of the states lies in shells that aren't named, such as most elements' outer s, or in no orbital, as between the atoms. Most metals' empty p shells aren't projected on, so their neighbours' counts and shares take in part of that weight.", "These states are calculated without spin–orbit coupling, which would split Te 5p."], "caution": "The crystal's structure or ground state is in some doubt; see the notes after the results.", "values": {"filled_shells": {"Rh 4d": {"electrons_per_atom": 8.2, "centre_eV": -2.85, "lower_mark_eV": -5.2, "upper_mark_eV": -1.4}, "P 3p": {"electrons_per_atom": 3.4, "centre_eV": -3.59, "lower_mark_eV": -6.8, "upper_mark_eV": -0.9}, "Te 5s": {"electrons_per_atom": 1.8, "centre_eV": -11.82, "lower_mark_eV": -13.6, "upper_mark_eV": -6.6}, "Te 5p": {"electrons_per_atom": 4.0, "centre_eV": -3.75, "lower_mark_eV": -7.2, "upper_mark_eV": -0.8}}, "shares_within_0.3_eV_of_the_valence_band_top_percent": {"Te 5p": 43, "P 3p": 32, "Rh 4d": 18, "Te 5s": 1, "the rest": 6}, "shares_within_0.3_eV_of_the_conduction_band_bottom_percent": {"Rh 4d": 42, "Te 5p": 26, "P 3p": 14, "Te 5s": 3, "the rest": 15}, "shares_of_the_highest_filled_state_percent": {"Te 5p": 47, "P 3p": 33, "Rh 4d": 13, "the rest": 6}, "shares_of_the_lowest_empty_state_percent": {"Rh 4d": 42, "Te 5p": 32, "P 3p": 7, "Te 5s": 2, "the rest": 16}}, "structure": {"cell": {"a": 6.064, "b": 6.105, "c": 6.059}, "sites": [["Rh", "4a", 0.0196, 0.2226, 0], ["P", "4a", 0.1216, 0.1184, 0.3709], ["Te", "4a", 0.1162, 0.6417, 0.1094]], "relaxed_in": "r²SCAN", "starting_structure": "a calculated one from the Alexandria database"}, "ground_state": {"method": "r²SCAN", "program": "our DFT code", "energy_above_hull_meV_per_atom": 23, "magnetic_order": "none"}, "notes_on_the_results": {"notes": ["The remaining notes are on the crystal's structure and ground state.", "The crystal lies 23 meV per atom above another structure of this formula, one from Alexandria in space group Pbca.", "Without spin–orbit coupling, a narrow gap in r²SCAN of a compound of Sb, Te, Hg or Tl can be too wide as well as too narrow."]}, "run_times": {"this_property": ["Our DFT code, r²SCAN single point with density of states (12 atoms, 5×5×5 k-mesh, 9×9×9 k-mesh for the density of states): 33 s on 16 vCPUs (AMD EPYC)."]}}